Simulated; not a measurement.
{"formula": "MgInAlTe4", "space_group": "I-4", "property": "point defect", "of": {"defect": "Dy on In's site"}, "method": {"name": "HSE06 supercell at one k-point, with the atoms held where r²SCAN+rVV10 left them after a search in PBEsol, and corrected for its size, with the 4f electrons of Dy held in the core, as many as Dy³⁺ has", "program": "VASP 6.6.1, with our DFT code for the band gap and the permittivities, and pydefect 0.10.1 for the correction", "known_error": "This sort of defect wasn't checked systematically, but donors' levels deeper than 0.1 eV were 0.3 eV from measured ones on average, and anion vacancies' 0.5 eV; any level at which the 4f shell of Dy gains or loses an electron is missing, and so is any charge that needs one."}, "notes": ["Charges from +2 to −4 were calculated, in a supercell of 56 atoms whose images lie 12.4 Å apart. There, at one mean-value k-point, away from Γ, VASP relaxed 24 defect structures with PBEsol, and then, with r²SCAN+rVV10, the best at each charge that the defect held. A relaxation stops, often at its first step in the second functional, once it is predicted to gain under 4 meV more in the first or 8 meV in the second, and that gain is counted. One that runs out of steps may have up to 50 meV left. The size correction (after Kumagai and Oba) uses a static permittivity of 9.2 to 10.1 by axis.", "The 4f electrons of Dy are held in the core, so any band edge, level or trapping that they would bring is left out.", "An electron that might trap itself beside it wasn't sought. Only the nearest neighbours are listed, so longer bonds may be left out.", "The remaining notes are on the crystal's structure and ground state.", "The gap in r²SCAN+rVV10 is typically 20 to 30% too narrow, by our tests.", "With spin–orbit coupling a gap in r²SCAN+rVV10 is usually too narrow, so it needn't be nearer the real one than the gap without."], "values": {"host_band_gap_eV": 2.18, "stable_charges": [0], "transition_levels": []}, "structure": {"cell": {"a": 6.198, "c": 12.212}, "sites": [["Mg", "2a", 0, 0, 0], ["In", "2c", 0, 0.5, 0.25], ["Al", "2b", 0, 0, 0.5], ["Te", "8g", 0.2144, 0.2608, 0.6303]], "relaxed_in": "r²SCAN+rVV10", "starting_structure": "a calculated one, made by putting other elements into a structure from the Materials Project or the Crystallography Open Database and relaxing it with the learned potential PET-OMat"}, "ground_state": {"method": "r²SCAN+rVV10", "program": "our DFT code", "energy_above_hull_meV_per_atom": 0, "magnetic_order": "none"}, "notes_on_the_results": {"notes": ["VASP then ran HSE06 on two of the defect's structures and on the perfect cell, with the atoms held. Those are the states that were stable in r²SCAN or might become so, and the hybrid hasn't tested any other charge. The valence-band top is the perfect cell's highest level, moved by r²SCAN's step from its k-point to the true top, and the gap of 2.2 eV is HSE06's by our DFT code. These values leave out spin–orbit coupling, which narrows the ground state's gap by 0.24 eV.", "The defect is neutral at every Fermi level, with no level found in the gap. No positive state was found to be stable in the gap. No negative state was found to be stable in the gap (though the crossing (0/−2) lies only 0.09 eV inside the conduction band).", "Counting from the valence-band top, the study from r²SCAN+rVV10's energies, in the same gap, has no level in the gap.", "At a charge of 0, it has 4 Te at 2.91 Å, where In had 4 Te at 2.81 Å."]}, "run_times": {"this_property": ["Our DFT code, r²SCAN single point, 2 runs (7 atoms): 9 s (36 k-points) and 17 s (200 k-points) on 4 vCPUs (AMD EPYC).", "Our DFT code, r²SCAN single point with band energies, 2 runs (7 atoms, 36 k-points): 12 s (bands at 27 k-points) and 20 s (bands at 62 k-points) on 4 vCPUs (AMD EPYC).", "Our DFT code, HSE06 single point with band energies (7 atoms, 4×4×4 k-mesh, bands at 2 k-points): 43 s on 16 vCPUs (AMD EPYC).", "Our DFT code, r²SCAN single point with band energies (7 atoms, 75 k-points, bands at 4 k-points): 11 s on 4 vCPUs (Intel Xeon 6975P-C).", "Our DFT code, r²SCAN DFPT Γ-point phonons, permittivity and Born charges with their ground state (7 atoms, 75 k-points, 7×7×7 k-mesh for the density and further k-points of its own for the field's response): 2.9 min on 4 vCPUs (AMD EPYC).", "pydefect, finite-size charge corrections, 25 runs: 2 to 4 s each on 4 vCPUs, summing to 66 s.", "Its runs, timed or not, include those on the perfect crystal, and the semilocal search for the defect's structures."]}}